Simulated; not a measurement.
{"formula": "KCuUSe3", "space_group": "Cmcm", "property": "infrared spectrum", "method": {"name": "r²SCAN+rVV10, from the harmonic vibrations at Γ and the Born charges, with those charges from Berry phases, and with the electronic permittivity in HSE06", "program": "dft", "known_error": "In our tests of r²SCAN on 200 measured infrared and Raman lines of 41 crystals, half of the frequencies were within 1.6% and nine in ten within 7%, soft ones worst, but no intensity was compared with a measurement; none of those tests was on a magnet."}, "notes": ["By symmetry, the optical modes are 5Ag + 4B1g + B2g + 5B3g, seen in Raman spectra alone; 6B1u + 6B2u + 4B3u, seen in infrared spectra alone; and 2Au, seen in neither.", "Only a few kinds of bond are examined in naming a mode's motion, so it may also stretch others.", "The lines are at their harmonic, transverse frequencies. Stability away from Γ wasn't calculated. Intensities are areas, averaged over directions and for a mole of the formula as it's written. A relative one has the largest as 100, and is null where symmetry forbids the line. Brackets give the direction of the field that is absorbed. Only the main shares of the kinetic energy are given.", "The values leave out spin–orbit coupling.", "The remaining notes are on the crystal's structure and ground state.", "A partly filled 5f shell has several states in r²SCAN, and a calculation can end in one that is up to 0.1 eV per atom above the lowest, with another gap and another ranking of the magnetic orders.", "The ground state's moments on uranium are the spins alone, without the orbital moments that spin–orbit coupling brings. The real moments on uranium, and their order, may be quite different, or they may vanish.", "r²SCAN puts the filled 5f levels of uranium too high and the empty ones too low, so the real gap may be much wider than r²SCAN's.", "r²SCAN+rVV10 can choose the wrong magnetic order, or give one to a crystal that really has none."], "caution": "Some of these results are doubtful; see the notes after them.", "values": {"infrared_active_lines": 16, "strongest_line_cm-1": 147, "its_intensity_km_per_mol": 347, "total_intensity_km_per_mol": 977, "highest_polar_longitudinal_frequency_cm-1": 224, "lines": [{"frequency_cm-1": 38, "symmetry": "B1u (∥ c)", "relative_intensity": 0, "raman_active": false, "kinetic_energy": "U 54%, Se 34%"}, {"frequency_cm-1": 51, "symmetry": "Au", "relative_intensity": null, "raman_active": false, "kinetic_energy": "U 68%, Se 32%"}, {"frequency_cm-1": 62, "symmetry": "Ag", "relative_intensity": null, "raman_active": true, "kinetic_energy": "Se 53%, Cu 42%"}, {"frequency_cm-1": 66, "symmetry": "B1g", "relative_intensity": null, "raman_active": true, "kinetic_energy": "Cu 50%, Se 38%"}, {"frequency_cm-1": 78, "symmetry": "B2u (∥ b)", "relative_intensity": 0, "raman_active": false, "kinetic_energy": "Se 45%, Cu 29%, U 26%"}, {"frequency_cm-1": 79, "symmetry": "B3g", "relative_intensity": null, "raman_active": true, "kinetic_energy": "K 45%, Se 38%, Cu 17%"}, {"frequency_cm-1": 81, "symmetry": "B3u (∥ a)", "relative_intensity": 0, "raman_active": false, "kinetic_energy": "Cu 50%, Se 26%, U 22%"}, {"frequency_cm-1": 90, "symmetry": "B1u (∥ c)", "relative_intensity": 0, "raman_active": false, "kinetic_energy": "K 62%, U 26%"}, {"frequency_cm-1": 95, "symmetry": "B1u (∥ c)", "relative_intensity": 28, "raman_active": false, "kinetic_energy": "Se 35%, Cu 26%, U 21%"}, {"frequency_cm-1": 95, "symmetry": "B3g", "relative_intensity": null, "raman_active": true, "kinetic_energy": "K 51%, Cu 25%, Se 24%"}, {"frequency_cm-1": 103, "symmetry": "B1g", "relative_intensity": null, "raman_active": true, "kinetic_energy": "K 56%, Se 25%, Cu 19%"}, {"frequency_cm-1": 109, "symmetry": "B3u (∥ a)", "relative_intensity": 0, "raman_active": false, "kinetic_energy": "K 81%"}, {"frequency_cm-1": 115, "symmetry": "B2g", "relative_intensity": null, "raman_active": true, "kinetic_energy": "Se 100%"}, {"frequency_cm-1": 115, "symmetry": "B2u (∥ b)", "relative_intensity": 2, "raman_active": false, "kinetic_energy": "U 65%, Cu 20%"}, {"frequency_cm-1": 117, "symmetry": "Ag", "relative_intensity": null, "raman_active": true, "kinetic_energy": "K 79%, Se 19%"}, {"frequency_cm-1": 125, "symmetry": "B2u (∥ b)", "relative_intensity": 17, "raman_active": false, "kinetic_energy": "K 77%"}, {"frequency_cm-1": 127, "symmetry": "B1g", "relative_intensity": null, "raman_active": true, "kinetic_energy": "Se 72%, K 27%"}, {"frequency_cm-1": 142, "symmetry": "Au", "relative_intensity": null, "raman_active": false, "kinetic_energy": "Se 68%, U 32%"}, {"frequency_cm-1": 147, "symmetry": "B3u (∥ a)", "relative_intensity": 100, "raman_active": false, "kinetic_energy": "Se 66%, U 27%"}, {"frequency_cm-1": 147, "symmetry": "B3g", "relative_intensity": null, "raman_active": true, "kinetic_energy": "Se 89%"}, {"frequency_cm-1": 153, "symmetry": "B1g", "relative_intensity": null, "raman_active": true, "kinetic_energy": "Se 65%, Cu 30%", "motion": "stretches Cu–Se"}, {"frequency_cm-1": 155, "symmetry": "B3u (∥ a)", "relative_intensity": 12, "raman_active": false, "kinetic_energy": "Se 66%, Cu 29%", "motion": "stretches Cu–Se"}, {"frequency_cm-1": 159, "symmetry": "Ag", "relative_intensity": null, "raman_active": true, "kinetic_energy": "Se 81%"}, {"frequency_cm-1": 160, "symmetry": "B2u (∥ b)", "relative_intensity": 7, "raman_active": false, "kinetic_energy": "Se 84%"}, {"frequency_cm-1": 164, "symmetry": "Ag", "relative_intensity": null, "raman_active": true, "kinetic_energy": "Se 75%, Cu 20%", "motion": "stretches Cu–Se"}, {"frequency_cm-1": 165, "symmetry": "B1u (∥ c)", "relative_intensity": 34, "raman_active": false, "kinetic_energy": "Se 52%, U 27%, Cu 19%"}, {"frequency_cm-1": 178, "symmetry": "B2u (∥ b)", "relative_intensity": 3, "raman_active": false, "kinetic_energy": "Se 56%, U 33%"}, {"frequency_cm-1": 185, "symmetry": "B1u (∥ c)", "relative_intensity": 60, "raman_active": false, "kinetic_energy": "Se 77%, U 21%"}, {"frequency_cm-1": 187, "symmetry": "Ag", "relative_intensity": null, "raman_active": true, "kinetic_energy": "Se 72%, Cu 28%", "motion": "stretches Cu–Se"}, {"frequency_cm-1": 195, "symmetry": "B3g", "relative_intensity": null, "raman_active": true, "kinetic_energy": "Se 80%, Cu 19%"}, {"frequency_cm-1": 198, "symmetry": "B2u (∥ b)", "relative_intensity": 13, "raman_active": false, "kinetic_energy": "Se 53%, Cu 29%, U 18%", "motion": "stretches Cu–Se"}, {"frequency_cm-1": 201, "symmetry": "B3g", "relative_intensity": null, "raman_active": true, "kinetic_energy": "Se 70%, Cu 30%", "motion": "stretches Cu–Se"}, {"frequency_cm-1": 201, "symmetry": "B1u (∥ c)", "relative_intensity": 3, "raman_active": false, "kinetic_energy": "Se 51%, Cu 40%", "motion": "stretches Cu–Se"}]}, "structure": {"cell": {"a": 4.09, "b": 14.267, "c": 10.7}, "sites": [["K", "4c", 0, 0.2547, 0.25], ["Cu", "4c", 0, 0.534, 0.25], ["U", "4a", 0, 0, 0], ["Se", "4c", 0, 0.9345, 0.25], ["Se", "8f", 0, 0.3694, 0.5645]], "relaxed_in": "r²SCAN+rVV10", "starting_structure": "a calculated one from the Materials Project"}, "ground_state": {"method": "r²SCAN+rVV10", "program": "dft", "energy_above_hull_meV_per_atom": 0, "magnetic_order": "ferromagnetic", "kind_of_order_is_decided_in_this_method": false}, "notes_on_the_results": {"notes": ["The field's k-mesh was a little too coarse. So HSE06's response is corrected by half of the change that PBEsol+U shows from that mesh to a converged one, since HSE06's electronic permittivity changed by about that share in our tests. Uncorrected, the mean electronic permittivity is 6.01. In our tests HSE06's electronic permittivity was 5% below the measured one in MnO, and 7 to 25% below PBEsol+U's in four oxides.", "The Born charges, as means over directions and each element's atoms, are 1.34 for K, 0.19 for Cu, 4.42 for U and −1.98 for Se. A line's dipole needn't follow from the mean Born charges, since their principal values run from 1.09 to 1.72 for K, from 1.73 to 5.93 for U and from −3.98 to −0.84 for Se.", "The remaining notes are on the crystal's structure and ground state.", "The magnetic order is undecided, since the lowest states are too close to rank with confidence."]}, "run_times": {"this_property": ["r²SCAN+rVV10 finite-difference Γ-point phonons with their ground state (12 atoms, 144 k-points, spin-polarised): 18 min on 16 vCPUs (AMD EPYC).", "r²SCAN+rVV10 single point with Berry-phase polarisation, 16 runs (12 atoms, 324 k-points, spin-polarised): 3.6 to 16 min each on 16 vCPUs, summing to 2.6 h.", "HSE06 single point (12 atoms, 24 k-points, spin-polarised): 9.2 min on 16 vCPUs (AMD EPYC).", "HSE06 DFPT permittivity and Born charges with their ground state (12 atoms, 24 k-points, spin-polarised): 40 min on 32 vCPUs (Intel Xeon).", "PBEsol+U single point, with its SCF unconverged (12 atoms, 48 k-points, spin-polarised): 2.1 min on 4 vCPUs (AMD EPYC).", "PBEsol+U single point (12 atoms, 48 k-points, spin-polarised): 1.8 min on 16 vCPUs (AMD EPYC).", "PBEsol+U single point, 4 runs (12 atoms, spin-polarised): from 23 s (24 k-points, light settings) to 99 s (144 k-points) on 4 vCPUs, summing to 3.2 min.", "PBEsol+U search for the lowest filling of the orbitals, 2 runs (12 atoms, 10 k-points, spin-polarised, light settings): 16 s to 4.0 min each on 4 vCPUs.", "PBEsol+U single point with band energies (12 atoms, 144 k-points, bands at 53 k-points, spin-polarised): 46 s on 16 vCPUs (Intel Xeon).", "PBEsol+U single point with band energies (12 atoms, 144 k-points, bands at 19 k-points, spin-polarised): 2.8 min on 4 vCPUs (Intel Xeon).", "PBEsol+U DFPT permittivity and Born charges with their ground state (12 atoms, 24 k-points, spin-polarised): 2.8 min on 16 vCPUs (Intel Xeon).", "PBEsol+U DFPT permittivity and Born charges with their ground state (12 atoms, 96 k-points, 720-point k-mesh for the field's response in a reduced basis, spin-polarised): 15 min on 32 vCPUs (Intel Xeon).", "Together these used 81 vCPU-hours."]}}